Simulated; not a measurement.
{"formula": "Ca3AlN3", "space_group": "P2_1/c", "property": "surface energy and band edges", "of": {"face": "(1 0 0)", "termination": "Ca, with Ca at 0.14 Å and N at 0.23 Å beneath it as cut"}, "method": {"name": "r²SCAN on a slab, with HSE06 for the band edges that are marked so", "program": "dft", "known_error": "In our tests on ten faces, ionisation energies were on average 0.4 eV off in HSE06 and 0.8 in r²SCAN, and up to 1.1 and 1.7 too low (MgO), and seven faces' affinities 0.3 and 0.4 eV off on average, and up to 0.9 and 1.2; the surface energy is untested."}, "notes": ["The band edges are the crystal's own, and leave out the face's states in the gap.", "The slab is bare and stoichiometric. A learned potential (PET-OMat) chose its cut and starting positions, from which r²SCAN relaxed it, with its middle held. A reconstruction may have been missed.", "The remaining notes are on the crystal's structure and ground state.", "The gap in r²SCAN is typically 20 to 30% too narrow, by our tests."], "caution": "Some of these results are doubtful; see the notes after them.", "values": {"surface_energy_J_per_m2": 1.05, "ionisation_energy_eV": 2.46, "electron_affinity_eV": -0.65, "ionisation_energy_hse06_eV": 2.71, "electron_affinity_hse06_eV": -0.93, "gap_at_face_eV": 0.94, "filled_surface_states_above_valence_top_eV": 0.12, "empty_surface_states_below_conduction_bottom_eV": 2.04, "tensile_surface_stress_averaged_over_directions_N_per_m": 0.6, "outer_atoms_move_out_from_slab_middle_A": {"Ca": -0.17}}, "structure": {"cell": {"a": 6.854, "b": 6.099, "c": 9.761, "beta": 93.83}, "sites": [["Ca", "4e", 0.076, 0.1419, 0.1495], ["Ca", "4e", 0.3529, 0.7175, 0.8047], ["Ca", "4e", 0.3729, 0.2069, 0.9238], ["Al", "4e", 0.1601, 0.5904, 0.0601], ["N", "4e", 0.1033, 0.0389, 0.3823], ["N", "4e", 0.2585, 0.6242, 0.5288], ["N", "4e", 0.3397, 0.0685, 0.6762]], "relaxed_in": "r²SCAN", "starting_structure": "a calculated one from the Materials Project", "slab": {"atoms": 84, "thickness_A": 20.5, "surface_cell": {"a": 6.1, "b": 9.76, "gamma": 90.0}}}, "ground_state": {"method": "r²SCAN", "program": "dft", "energy_above_hull_meV_per_atom": 0, "magnetic_order": "none"}, "notes_on_the_results": {"notes": ["The lowest of the face's empty states lies only 1.39 eV under the vacuum level, and so may reach well outside the face.", "The surface stress isn't converged with thickness: a thinner slab gives 0.0 N/m.", "The cut breaks 13.4 Ca–N (2.29 to 2.59 Å) bonds per nm², besides 6.7 Ca–N (3.16 Å) contacts, for the two new faces together."]}, "run_times": {"this_property": ["The learned potential PET-OMat, first guess at the structure, which DFT may not use (28 atoms): 14 s on 4 vCPUs (Intel Xeon).", "The learned potential PET-OMat, screening and relaxations of candidate slabs, 4 runs: from 2.3 min (at most 128 atoms, 1 face) to 7.2 min (at most 128 atoms, 13 faces) on 16 vCPUs, summing to 16 min.", "r²SCAN relaxation in a fixed cell, 2 runs (56 atoms, cell with vacuum): 59 s (9 k-points, 5 steps) and 96 s (6 k-points, 6 steps) on 4 vCPUs.", "r²SCAN relaxation in a fixed cell, 4 runs (cell with vacuum): from 34 s (56 atoms, 6 k-points, 5 steps) to 63 s (84 atoms, 6 k-points, 5 steps) on 16 vCPUs (AMD EPYC), summing to 3.2 min.", "r²SCAN single point, 8 runs: from 7 s (28 atoms, 75 k-points) to 58 s (84 atoms, 9 k-points, cell with vacuum) on 16 vCPUs, summing to 4.3 min.", "r²SCAN single point, 4 runs: from 17 s (28 atoms, 36 k-points) to 69 s (56 atoms, 4 k-points, cell with vacuum) on 4 vCPUs, summing to 2.5 min.", "r²SCAN single point with band energies, 3 runs (84 atoms, cell with vacuum): from 62 s (15 k-points, bands at 14 k-points) to 2.4 min (9 k-points, bands at 17 k-points) on 16 vCPUs (AMD EPYC), summing to 5.3 min.", "r²SCAN single point with band energies, 2 runs (28 atoms, 18 k-points, bands at 1 k-point): 10 to 11 s each on 4 vCPUs (AMD EPYC).", "HSE06 single point with band energies (28 atoms, 18 k-points, bands at 6 k-points): 51 s on 16 vCPUs (Intel Xeon).", "HSE06 single point, 3 runs (56 atoms, cell with vacuum): from 16 min (4 k-points) to 30 min (6 k-points) on 16 vCPUs (AMD EPYC), summing to 66 min.", "Together these used 26 vCPU-hours.", "These runs were for 3 cuts of its faces together."]}}